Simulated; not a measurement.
{"formula": "Rh4Zn3Al", "space_group": "P4/mmm", "property": "orbital make-up of the electronic states", "method": {"name": "r²SCAN, with Löwdin's projections of the states", "program": "our DFT code", "known_error": "In our tests on 61 crystals, our DFT code and VASP agreed within 0.05 eV on a centre and 1 point on a share nine times in ten, but another choice of orbitals often changes a share by 10 to 60% of itself, and typically moves a centre by 0.1 eV, or by 0.3 for an early metal's d and 0.7 for a metal's p."}, "notes": ["Our DFT code projects the states on free atoms' orbitals, made orthogonal by Löwdin's method, and our own script averages over energy, so counts and shares are approximate.", "A shell's centre is the mean energy of the middle 80% of its filled states, over all its element's atoms, and its marks are the means around their 10% and 90% points. Its count includes its share of the bonds, so a formally empty shell has one too.", "In our tests against measurement (in arXiv:1505.05245 and arXiv:2007.11150), r²SCAN put the d states of Zn and Cd 1.6 to 3.2 eV too high.", "Energies are from the Fermi level, and states are counted down to −12 eV, or −17 for Zn 3d and Al 3p. A shell may have gaps between its marks, so its centre is a mean and needn't be a level. Weight in a distant band can pull a mark far out, and the centre too.", "Densities of states are of both spins, and are converged to about 5%, except beside narrow peaks and in dips. Those at the Fermi level are averaged over about 0.1 eV, so beside a steep edge they take in its tail.", "The rest of the states lies in shells that aren't named, such as most elements' outer s, or in no orbital, as between the atoms. Most metals' empty p shells aren't projected on, so their neighbours' counts and shares take in part of that weight."], "structure": {"cell": {"a": 2.978, "c": 11.946}, "sites": [["Rh", "2g", 0, 0, 0.1257], ["Rh", "2g", 0, 0, 0.3781], ["Zn", "1c", 0.5, 0.5, 0], ["Zn", "2h", 0.5, 0.5, 0.2487], ["Al", "1d", 0.5, 0.5, 0.5]], "relaxed_in": "r²SCAN", "starting_structure": "a calculated one from the Alexandria database"}, "values": {"filled_shells": {"Rh 4d": {"electrons_per_atom": 8.7, "centre_eV": -2.18, "lower_mark_eV": -4.9, "upper_mark_eV": -0.6}, "Zn 3d": {"electrons_per_atom": 10.0, "centre_eV": -6.76, "lower_mark_eV": -7.1, "upper_mark_eV": -5.8}, "Al 3p": {"electrons_per_atom": 2.1, "centre_eV": -3.98, "lower_mark_eV": -7.2, "upper_mark_eV": -1.0}}, "states_at_the_fermi_level_per_eV_per_atom": 0.36, "mean_states_per_eV_per_atom_in_ranges_from_the_fermi_level": {"−1.5 to 0 eV": 1.15, "−0.3 to 0 eV": 0.49, "0 to 0.3 eV": 0.33, "0 to 1.5 eV": 0.23}, "shares_at_the_fermi_level_percent": {"Rh 4d": 73, "Al 3p": 5, "Zn 3d": 2, "the rest": 19}, "states_at_the_fermi_level_per_eV_per_atom_of_its_element": {"Rh 4d": 0.53, "Zn 3d": 0.02, "Al 3p": 0.15}}, "ground_state": {"method": "r²SCAN", "program": "our DFT code", "energy_above_hull_meV_per_atom": 1, "magnetic_order": "none"}, "notes_on_the_results": {"notes": ["Within 1.5 eV of the Fermi level the density of states, per eV and atom and averaged over about 0.1 eV, is highest (1.51) at −1.00 eV. Within 1.5 eV of the Fermi level it is lowest (0.15) at +0.85 eV."]}, "run_times": {"this_property": ["Our DFT code, r²SCAN single point with density of states (8 atoms, 432 k-points, 2,904-point k-mesh for the density of states): 15 s on 16 vCPUs (AMD EPYC)."]}}